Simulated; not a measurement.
{"formula": "SrBi4S7", "space_group": "Cm", "property": "piezoelectric response", "method": {"name": "r²SCAN+rVV10, from the Berry phases and stresses of strained cells, the Born charges and the vibrations at Γ, at 0 K, with the response to a field in r²SCAN", "program": "dft", "known_error": "In our tests of r²SCAN on three crystals like wurtzite, d₃₃ was 2 to 20% from the measured one, and a soft crystal's coefficients, or those whose electrons' and atoms' parts largely cancel, can be much further off."}, "notes": ["The coefficients are the independent ones of one domain, in Voigt's notation, with x along a and y in the plane of a and b. e is for a held strain, and d for a free crystal. Both change sign in the inverted crystal.", "The values leave out spin–orbit coupling.", "The remaining notes are on the crystal's structure and ground state.", "Without spin–orbit coupling, the gap in r²SCAN+rVV10 of a compound of Pb, Bi or Po can be far wider than the real one, as it is in PbTe and Bi₂Te₃.", "With spin–orbit coupling a gap in r²SCAN+rVV10 is usually too narrow, so it needn't be nearer the real one than the gap without."], "caution": "Some of these results are doubtful; see the notes after them.", "values": {"largest_longitudinal_e_C_per_m2": null, "largest_longitudinal_d_pC_per_N": null, "largest_shear_d_pC_per_N": null, "size_of_hydrostatic_d_pC_per_N": null, "largest_longitudinal_g_mV_m_per_N": null, "largest_thickness_coupling_k2_percent": null, "largest_shear_thickness_coupling_k2_percent": null, "largest_clamped_film_e31f_C_per_m2": null, "largest_harvesting_figure_GPa": null, "e_C_per_m2": null, "d_pC_per_N": null}, "structure": {"cell": {"a": 13.95, "b": 4.025, "c": 11.572, "beta": 102.98}, "sites": [["Sr", "2a", 0, 0, 0], ["Bi", "2a", 0.1485, 0, 0.4674], ["Bi", "2a", 0.2497, 0, 0.8687], ["Bi", "2a", 0.4378, 0, 0.5933], ["Bi", "2a", 0.7695, 0, 0.198], ["S", "2a", 0.0708, 0, 0.6774], ["S", "2a", 0.1468, 0, 0.2313], ["S", "2a", 0.3769, 0, 0.0832], ["S", "2a", 0.5137, 0, 0.4023], ["S", "2a", 0.6483, 0, 0.9776], ["S", "2a", 0.808, 0, 0.4601], ["S", "2a", 0.8453, 0, 0.7809]], "relaxed_in": "r²SCAN+rVV10", "starting_structure": "a calculated one from the Alexandria database"}, "ground_state": {"method": "r²SCAN+rVV10", "program": "dft", "energy_above_hull_meV_per_atom": 36, "magnetic_order": "none"}, "notes_on_the_results": {"notes": ["No reliable coefficients were found. With the atoms free, the lowest eigenvalue of the elastic constants, which counts a shear's constant twice, is −233.7 GPa, and still −58.4 GPa with the vibrations and strains stiffened by their likely error, so in this method the structure is mechanically unstable. The lowest eigenvalue belongs to a strain in the proportions ε₄ = 1, ε₆ = −0.8, with x along a and y in the plane of a and b. What the strained cells gave in r²SCAN+rVV10 follows. Those numbers are for a cell that is held in this shape, and don't count as results. Elastic constants, with the atoms free and no field: C₁₁ = 72.5, C₁₂ = 29.0, C₁₃ = 28.2, C₂₂ = 90.9, C₂₃ = 19.0, C₃₃ = 55.0, C₄₄ = −62.7, C₅₅ = 22.9, C₆₆ = −33.5, C₁₅ = −8.6, C₂₅ = −3.0, C₃₅ = 3.5 and C₄₆ = 67.2 GPa. Piezoelectric stress coefficients, with x along a and y in the plane of a and b: e₁₁ = 0.41, e₁₂ = 0.87, e₁₃ = 0.68, e₁₅ = 0.05, e₂₄ = −14.78, e₂₆ = 13.62, e₃₁ = −0.45, e₃₂ = −0.73, e₃₃ = −0.77 and e₃₅ = 0.28 C/m².", "The lowest vibration at Γ, at 9 cm⁻¹, is too near zero to tell whether the crystal would distort."]}, "run_times": {"this_property": ["r²SCAN+rVV10 finite-difference Γ-point phonons with their ground state, 2 runs (12 atoms): 3.6 min (80 k-points) and 22 min (320 k-points) on 16 vCPUs.", "r²SCAN DFPT permittivity and Born charges with their ground state (12 atoms, 80 k-points, 240-point k-mesh for the density and further k-points of its own for the field's response): 4.9 min on 4 vCPUs (AMD EPYC 9R45).", "r²SCAN+rVV10 single point with Berry-phase polarisation, 9 runs (12 atoms, 192 k-points): 12 to 29 s each on 16 vCPUs (AMD EPYC), summing to 3.0 min.", "Together these used 8.0 vCPU-hours."]}}